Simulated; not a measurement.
{"formula": "CoV3(PO4)4", "space_group": "P1", "property": "refractive index and optical absorption", "method": {"name": "r²SCAN+U by independent particles, moved to HSE06's gap, without excitons, local fields, phonons or spin–orbit coupling", "program": "dft", "known_error": "We have no test on magnets, and in our tests on 54 other crystals with direct gaps over 1.2 eV, it missed the refractive index measured below the gap by 3% on average."}, "notes": ["HSE06 can hold up moments and open a false gap in a compound that is really a metal, as many with one d electron or a mixed valence are.", "The onsets share the error of HSE06's gap. In our tests on 44 magnetic insulators of 3d metals, HSE06 missed the measured gap, mostly an edge of absorption, by 0.7 eV on average, and was usually too wide.", "Coordinates of k are in the reciprocal axes of the conventional cell.", "The remaining notes are on the crystal's structure and ground state.", "In our tests on oxides, the gap in r²SCAN with a U missed measured ones by 0.5 eV on average, and was about as often too wide as too narrow.", "r²SCAN+U can choose the wrong magnetic order, or give one to a crystal that really has none.", "With a U, an order of the d orbitals can distort a crystal far more than it really does."], "caution": "Some of these results are doubtful; see the notes after them.", "structure": {"cell": {"a": 4.807, "b": 5.765, "c": 9.841, "alpha": 89.94, "beta": 89.31, "gamma": 89.82}, "sites": [["Co", "1a", 0, 0, 0], ["V", "1a", 0.0989, 0.5007, 0.5464], ["V", "1a", 0.5018, 0.5018, 0.0581], ["V", "1a", 0.5988, 0.0053, 0.5094], ["P", "1a", 0.1653, 0.9966, 0.6854], ["P", "1a", 0.4842, 0.0015, 0.1899], ["P", "1a", 0.6713, 0.5045, 0.3692], ["P", "1a", 0.9399, 0.5, 0.8768], ["O", "1a", 0.225, 0.005, 0.8339], ["O", "1a", 0.2488, 0.5016, 0.9102], ["O", "1a", 0.3147, 0.2029, 0.6062], ["O", "1a", 0.3151, 0.789, 0.6116], ["O", "1a", 0.3439, 0.2162, 0.1161], ["O", "1a", 0.3437, 0.7895, 0.114], ["O", "1a", 0.3617, 0.5026, 0.3959], ["O", "1a", 0.3977, 0.9968, 0.3382], ["O", "1a", 0.7357, 0.5022, 0.217], ["O", "1a", 0.7786, 0.7022, 0.9485], ["O", "1a", 0.7795, 0.2993, 0.9497], ["O", "1a", 0.7928, 0.0007, 0.1721], ["O", "1a", 0.8181, 0.7112, 0.4416], ["O", "1a", 0.8198, 0.2984, 0.4436], ["O", "1a", 0.8566, 0.995, 0.6561], ["O", "1a", 0.9102, 0.498, 0.7242]], "relaxed_in": "r²SCAN+U (U = 2.3 eV on Co and 1 eV on V)", "starting_structure": "a calculated one from the Materials Project"}, "values": {"refractive_index_at_long_wavelengths": 1.97, "electronic_permittivity": 3.87, "refractive_index_at_589_nm": 1.67, "refractive_index_at_589_nm_by_polarisation": {"at 9° from c": 1.26, "at 5° from b": 1.79, "nearly perpendicular to the bc plane": 1.95}, "birefringence_at_long_wavelengths": 0.156, "birefringence_at_589_nm": 0.684, "abbe_number": null, "onset_of_direct_absorption_at_1_per_μm_eV": 1.73, "onset_above_band_gap_eV": 0.18, "onset_of_direct_absorption_at_10_per_μm_eV": 1.84, "direct_absorption_at_589_nm_per_μm": 8.4, "efficiency_of_an_ideal_solar_cell_0.5_μm_thick_by_direct_absorption_percent": 24.0}, "ground_state": {"method": "r²SCAN+U", "program": "dft", "energy_above_hull_meV_per_atom": 46, "magnetic_order": "ferrimagnetic"}, "notes_on_the_results": {"notes": ["Every transition is moved up by 1.27 eV, which makes the least direct gap 1.73 eV, as in HSE06. The band gap in HSE06 is 1.55 eV, and without phonons nothing is absorbed between the two.", "The transition across r²SCAN+U's least direct gap, at a point near k = (0.26, 0.44, 0.45), is weak: its Kane energy 2|p|²/m is 0.01 eV, as a mean over polarisations. No transition at that point up to 3.0 eV higher has a mean Kane energy of 1 eV.", "Some polarisation reaches 1 per μm at 1.73 eV, and at 1.86 eV all of them do, a spread of 0.13 eV. The first polarisation lies at 17° from b and the last nearly perpendicular to the bc plane, 86° apart.", "Up to 9 eV, the mean ε₂, smoothed by 0.1 eV, has 5 peaks, of which the lowest in energy and the most prominent are 2.6 at 1.9 eV, 0.72 at 2.8 eV, 1.6 at 5.2 eV and 2.4 at 7.6 eV.", "Light of 589 nm lies above the direct gap, so the index there is the real part of a complex one, which we haven't tested and which can change fast with the wavelength. The mean index doesn't rise from 656 nm to 486, where it is 2.36 and 1.92, so it has no Abbe number.", "Sunlight (AM1.5G) offers 27.1 mA/cm² above the band gap of 1.55 eV, of which a film 500 nm thick on a mirror, with no reflection at its front, absorbs 20.8 by direct transitions. With only the radiative loss of a perfect absorber with that gap, a film's efficiency would be 24.0%. That is as uncertain as the absorption near the edge.", "The shift exceeds the gap that it corrects, so the strength of the absorption near the edge is uncertain. Where that absorption is strong, the index is uncertain too, even at long wavelengths. In a magnet one shift for all transitions is crude, and those within an ion's own shell, which colour many such crystals, are missing.", "The remaining notes are on the crystal's structure and ground state.", "The crystal's structure is within 0.1 Å of space group Pm.", "The crystal's relaxation began in space group Pm with 24 atoms in the primitive cell, and didn't keep that symmetry."]}, "run_times": {"this_property": ["HSE06 single point with band energies (24 atoms, 30 k-points, bands at 7 k-points, spin-polarised): 2.5 min on 16 vCPUs (AMD EPYC).", "r²SCAN+U single point with independent-particle optics (24 atoms, 160 k-points, 171 bands, k·p interpolation between the k-points, spin-polarised): 3.5 min on 16 vCPUs (AMD EPYC).", "r²SCAN+U single point with independent-particle optics (24 atoms, 160 k-points, 1 k-point for the optics, 48 empty bands, spin-polarised): 6.2 min on 16 vCPUs (AMD EPYC).", "Together these used 3.3 vCPU-hours."]}}